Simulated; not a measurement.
{"formula": "BaCrF6", "space_group": "C2/m", "property": "vacancy", "of": {"defect": "Cr vacancy", "charge": 0}, "method": {"name": "r²SCAN+U (U = 1 eV on Cr) supercell, relaxed in a fixed cell", "program": "dft", "known_error": ""}, "notes": ["It is in a ferromagnetic supercell of 72 atoms that repeats every 10.3 Å.", "With a U, the energy of elemental Cr has a shift that is fitted to measured formation enthalpies.", "In the compound the chemical potential of Cr is at most its element's, and wherever it is lower, the vacancy costs less by as much.", "Only the neutral defect was calculated, though in a crystal with a gap a charged one may cost less.", "The remaining notes are on the crystal's structure and ground state.", "In our tests on five chlorides and bromides, the gap in r²SCAN with a U was up to 1.5 eV too narrow. We have tested no fluoride, whose gap may be several eV too narrow.", "r²SCAN+U can choose the wrong magnetic order, or give one to a crystal that really has none.", "With a U, an order of the d orbitals can distort a crystal far more than it really does."], "caution": "The crystal's structure or ground state is in some doubt; see the notes after the results.", "structure": {"cell": {"a": 6.433, "b": 7.43, "c": 4.774, "beta": 102.79}, "sites": [["Ba", "2a", 0, 0, 0], ["Cr", "2d", 0, 0.5, 0.5], ["F", "4i", 0.2289, 0, 0.577], ["F", "8j", 0.0949, 0.3299, 0.7697]], "relaxed_in": "r²SCAN+U (U = 1 eV on Cr)", "starting_structure": "a measured one from the Crystallography Open Database"}, "values": {"formation_energy_with_its_atom_put_in_its_element_eV": 15.58, "element_as": "Cr's fitted energy", "change_of_net_moment_muB": 0.0}, "ground_state": {"method": "r²SCAN+U", "program": "dft", "energy_above_hull_meV_per_atom": 0, "magnetic_order": "ferromagnetic", "kind_of_order_is_decided_in_this_method": false}, "notes_on_the_results": {"notes": ["Relaxing moves the nearest atoms: 6 F by between 0.24 Å inwards and 0.12 Å outwards. That counts only the distance from the site, and the whole move is up to 0.75 Å. The distances that shorten by 0.4 Å or more, to under 3.6 Å, are 1 F–F from 2.59 to 1.40 Å, 2 F–F from 2.54 to 1.99 Å, 1 Cr–F from 3.98 to 3.53 Å, 4 F–F from 3.41 to 2.86 Å, 1 F–F from 3.43 to 2.95 Å and 3 F–F from 3.77 to 3.28 Å.", "The crystal's gap in r²SCAN+U is 1.07 eV, and the vacancy leaves no level deep in it, and no free electrons or holes.", "If Cr's charge in the crystal is +4, as was assumed, its vacancy leaves four holes. A U can hold them on single atoms, so relaxations were started with them on chosen atoms, and with none chosen. In the lowest, no single atom with a U takes up much of them. Of the three starts, one ended in that state. The start on 2 Cr at 4.8 Å and 2 Cr at 4.9 Å ended with them on no single atom with a U, 0.03 eV higher, and with a net moment of 14.0 μB in the cell against the lowest's 18.0. The start on 1 Cr at 4.8 Å, 2 Cr at 4.9 Å and 1 Cr at 6.3 Å ended with them on no single atom with a U, 0.03 eV higher, and with a net moment of 14.0 μB in the cell against the lowest's 18.0. No start put a lone hole on a single anion. Other placements may be lower.", "A learned potential (PET-OMat) gave DFT its first guess. It also pushed the atoms around this vacancy to look for other minima, and the lowest that it reached in that way led DFT to the form that counts. Such a search can miss a still lower one. Four further starting structures for DFT had a new bond between two of the vacancy's anions, or one anion moved into the empty site. Those gave no clearly lower form. Also relaxed: the same site from a starting structure with bonded anions, 0.16 eV higher (its largest move is F's 1.59 Å and its shortest new contact is F–F at 1.42 Å); the same site from a starting structure with bonded anions, 0.18 eV higher (its largest move is F's 1.47 Å and its shortest new contact is F–F at 1.41 Å); the same site from its first guess, 0.31 eV higher (its largest move is F's 0.78 Å); the same site from a starting structure with an anion in the empty site, 0.41 eV higher; the same site from a starting structure with an anion in the empty site, 0.48 eV higher.", "The remaining notes are on the crystal's structure and ground state.", "The crystal's relaxation began in space group R-3m with 8 atoms in the primitive cell, and didn't keep that symmetry.", "Learned potentials relaxed some other structures of this formula and put them higher, and DFT didn't calculate them, so one may still be lower.", "The magnetic order is undecided, since the lowest states are too close to rank with confidence.", "The gap depends on the order: in r²SCAN+U and on the same k-points, another state, with opposed spins and no net moment, has a gap that is 0.10 eV wider."]}, "run_times": {"this_property": ["The learned potential PET-OMat, relaxations of a supercell with a vacancy (71 atoms, 1 defect position): 78 s on 16 vCPUs (AMD EPYC).", "r²SCAN+U relaxation in a fixed cell, 21 runs (8 k-points, spin-polarised): from 3.2 min (71 atoms, 9 steps) to 13 min (71 atoms, 19 steps) on 16 vCPUs, summing to 2.1 h.", "r²SCAN+U single point (8 atoms, 72 k-points, spin-polarised): 18 s on 4 vCPUs (Intel Xeon).", "r²SCAN+U single point, 3 runs (spin-polarised): from 15 s (8 atoms, 243 k-points) to 3.6 min (72 atoms, 3×3×3 k-mesh) on 16 vCPUs, summing to 5.6 min.", "Together these used 35 vCPU-hours.", "Its runs, timed or not, include those on the perfect crystal, but not any shared ones behind its element's energy."]}}